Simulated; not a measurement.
{"formula": "Ba2Mg6RhZn", "space_group": "R-3m", "property": "Bader charges", "method": {"name": "r²SCAN, with Bader's analysis of the density", "program": "our DFT code", "known_error": "In our tests on over 100 crystals, our DFT code's and VASP's mean charges of an element differed by 0.01 e in the median, and by about 0.3 e at most, in perchlorates, where our DFT code's match a calculation with all the electrons."}, "notes": ["A Bader charge is not an oxidation state: in a salt it's usually smaller, and in an alloy it also counts how the atoms share the space.", "Our own script averages the atoms' charges, and gives any maximum of the density on a bond between two like atoms of a non-metal or metalloid to those atoms.", "Electrons between the atoms, as in an electride, count as an atom's unless the density has a maximum there."], "values": {"mean_charges_e": {"Ba": 1.07, "Mg": 1.03, "Rh": -4.7, "Zn": -3.61}, "mean_basin_volumes_Å3": {"Ba": 33.5, "Mg": 14.2, "Rh": 65.6, "Zn": 60.6}}, "structure": {"cell": {"a": 7.152, "c": 18.871}, "sites": [["Ba", "6c", 0, 0, 0.2143], ["Mg", "18h", 0.149, 0.851, 0.6079], ["Rh", "3a", 0, 0, 0], ["Zn", "3b", 0, 0, 0.5]], "relaxed_in": "r²SCAN", "starting_structure": "a calculated one from the Alexandria database"}, "ground_state": {"method": "r²SCAN", "program": "our DFT code", "energy_above_hull_meV_per_atom": 44, "magnetic_order": "none"}, "notes_on_the_results": {"notes": ["The remaining notes are on the crystal's structure and ground state.", "The crystal's relaxation began in space group Fm-3m with 10 atoms in the primitive cell, and didn't keep that symmetry."]}, "run_times": {"this_property": ["Our DFT code, r²SCAN single point with Bader charges (10 atoms, 7×7×7 k-mesh): 88 s on 4 vCPUs (Intel Xeon)."]}}